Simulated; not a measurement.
{"formula": "K6SrI8", "space_group": "Fm-3m", "property": "refractive index and optical absorption", "method": {"name": "r²SCAN with spin–orbit coupling, by independent particles, with the shift that would give HSE06's gap without the coupling, and without excitons, local fields or phonons", "program": "dft", "known_error": "In our tests it missed 15 measured gaps of compounds of Tl, Pb or Bi by 0.4 eV on average, mostly too low, and eight refractive indices were 4% too high."}, "notes": ["Each transition is smeared by 0.1 eV, which limits how well an onset is placed.", "The onsets rest on HSE06's gap, which is too narrow in such halides, and leave out excitons, which lower a real edge and so take back part of that error. In our tests on five, that gap lay from 1.5 eV under the measured edge of absorption to 0.3 above it.", "The remaining notes are on the crystal's structure and ground state.", "The gap of a halide in r²SCAN+rVV10 is typically 25 to 35% too narrow, by our tests.", "With spin–orbit coupling a gap in r²SCAN+rVV10 is usually too narrow, so it needn't be nearer the real one than the gap without."], "structure": {"cell": {"a": 13.969}, "sites": [["K", "24d", 0, 0.25, 0.25], ["Sr", "4a", 0, 0, 0], ["I", "8c", 0.25, 0.25, 0.25], ["I", "24e", 0.2358, 0, 0]], "relaxed_in": "r²SCAN+rVV10", "starting_structure": "a calculated one from the Alexandria database"}, "values": {"refractive_index_at_long_wavelengths": 1.73, "electronic_permittivity": 2.98, "refractive_index_at_589_nm": 1.77, "abbe_number": 26, "onset_of_direct_absorption_at_1_per_μm_eV": 4.83, "onset_above_band_gap_eV": 0.02, "onset_of_direct_absorption_at_10_per_μm_eV": 5.56, "direct_absorption_at_589_nm_per_μm": 0, "efficiency_of_an_ideal_solar_cell_0.5_μm_thick_by_direct_absorption_percent": 0.0}, "ground_state": {"method": "r²SCAN+rVV10", "program": "dft", "energy_above_hull_meV_per_atom": 9, "magnetic_order": "none"}, "notes_on_the_results": {"notes": ["Every transition is moved up by 0.34 eV, which without the coupling would make the least direct gap 5.13 eV, as in HSE06. The coupling narrows r²SCAN's least direct gap by 0.32 eV, to 4.47 eV, which the shift makes 4.81 eV. It narrows r²SCAN's band gap by 0.32 eV, and the same change turns the 5.13 eV in HSE06 into 4.81 eV.", "Up to 12 eV, the mean ε₂, smoothed by 0.1 eV, has peaks of 5.0 at 7.4 eV and 4.8 at 8.5 eV.", "Without the coupling, by the same functional and shift, absorption would reach 1 per μm at 5.13 eV, which is at its band gap of 5.13 eV; the index at 589 nm would be 1.76; the Abbe number would be 26.5; a film's efficiency would be 0.0%."]}, "run_times": {"this_property": ["r²SCAN single point, 2 runs (15 atoms): 9 s (16 k-points) and 18 s (4×4×4 k-mesh) on 4 vCPUs (Intel Xeon).", "r²SCAN single point with band energies (15 atoms, 16 k-points, bands at 22 k-points): 10 s on 16 vCPUs (Intel Xeon).", "r²SCAN single point with band energies (15 atoms, 16 k-points, bands at 2 k-points): 15 s on 4 vCPUs (Intel Xeon).", "HSE06 single point with band energies (15 atoms, 2×2×2 k-mesh, bands at 1 k-point): 29 s on 16 vCPUs (Intel Xeon).", "r²SCAN+SOC single point with band energies (15 atoms, 16 k-points, with a search for the band edges over many further k-points): 18 s on 16 vCPUs (Intel Xeon).", "r²SCAN+SOC single point with independent-particle optics (15 atoms, 3×3×3 k-mesh, 15×15×15 k-mesh for the optics, 434 bands): 23 min on 16 vCPUs (Intel Xeon).", "r²SCAN single point with independent-particle optics (15 atoms, 3×3×3 k-mesh, 15×15×15 k-mesh for the optics, 217 bands): 85 s on 16 vCPUs (Intel Xeon).", "r²SCAN single point with independent-particle optics (15 atoms, 3×3×3 k-mesh, 217 bands, k·p interpolation between the k-points): 98 s on 4 vCPUs (Intel Xeon).", "Together these used 7.0 vCPU-hours."]}}